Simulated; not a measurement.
{"formula": "YbCo2Al8", "space_group": "Pbam", "property": "Bader charges", "method": {"name": "r²SCAN, with Bader's analysis of the density", "program": "our DFT code", "known_error": "In our tests on over 100 crystals, our DFT code's and VASP's mean charges of an element differed by 0.01 e in the median, and by about 0.3 e at most, in perchlorates, where our DFT code's match a calculation with all the electrons."}, "notes": ["Sites are numbered by element in the order of the structure's list, and are given only where an element's atoms differ by 0.05 e or more.", "A Bader charge is not an oxidation state: in a salt it's usually smaller, and in an alloy it also counts how the atoms share the space.", "Our own script averages the atoms' charges, and gives any maximum of the density on a bond between two like atoms of a non-metal or metalloid to those atoms.", "Electrons between the atoms, as in an electride, count as an atom's unless the density has a maximum there.", "The values leave out spin–orbit coupling.", "The remaining notes are on the crystal's structure and ground state.", "r²SCAN binds trivalent Yb too weakly, by about 0.6 eV for each Yb atom beyond its usual error, and divalent YbCl₂ by 0.4, in our tests against measurement. It also puts Yb's filled 4f levels too high, which narrows the gap of a compound of divalent Yb or closes it."], "values": {"mean_charges_e": {"Yb": 1.26, "Co": -4.58, "Al": 0.99}, "charges_of_unlike_sites_e": {"Co1": -4.21, "Co2": -4.95, "Al1": 1.35, "Al2": 1.73, "Al3": 1.34, "Al4": 1.49, "Al5": 0.58, "Al6": 0.7, "Al7": 0.62, "Al8": 0.83, "Al9": 0.79}, "mean_basin_volumes_Å3": {"Yb": 16.5, "Co": 31.0, "Al": 11.7}}, "structure": {"cell": {"a": 12.295, "b": 14.282, "c": 3.926}, "sites": [["Yb", "4g", 0.1585, 0.181, 0], ["Co", "4g", 0.0344, 0.593, 0], ["Co", "4g", 0.1502, 0.9023, 0], ["Al", "2a", 0, 0, 0], ["Al", "2d", 0, 0.5, 0.5], ["Al", "4g", 0.096, 0.7461, 0], ["Al", "4g", 0.1611, 0.4551, 0], ["Al", "4h", 0.0245, 0.8673, 0.5], ["Al", "4h", 0.0479, 0.3199, 0.5], ["Al", "4h", 0.1609, 0.6206, 0.5], ["Al", "4h", 0.1679, 0.0078, 0.5], ["Al", "4h", 0.2354, 0.8255, 0.5]], "relaxed_in": "r²SCAN", "starting_structure": "a measured one from the Crystallography Open Database"}, "ground_state": {"method": "r²SCAN", "program": "our DFT code", "energy_above_hull_meV_per_atom": 0, "magnetic_order": "none"}, "notes_on_the_results": {"notes": ["The remaining notes are on the crystal's structure and ground state.", "Spin–orbit coupling takes the ground state's density of states at the Fermi level from 0.25 to 0.36 per eV per atom."]}, "run_times": {"this_property": ["Our DFT code, r²SCAN single point with Bader charges (44 atoms, 132 k-points): 96 s on 16 vCPUs (AMD EPYC)."]}}